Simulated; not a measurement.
{"formula": "Gd3AlC", "space_group": "Pm-3m", "property": "magnetic ground state among collinear orders", "method": {"name": "r²SCAN", "program": "dft", "known_error": "On compounds whose moments are Gd's in our tests, it told rightly whether a magnet has a net moment or is an antiferromagnet in 74 of 88, and gave a net moment to 14 of the 68 antiferromagnets. Its competing phases and elements may have used one too. Put on one zero, their energies agreed within 0.13 meV per atom in nine of ten, but about one magnetic run in fifty ended in another state."}, "notes": ["The moments are spins alone, and a site's is that within a sphere whose radius is about 0.4 of its atom's shortest bond.", "r²SCAN can choose the wrong magnetic order in a metal."], "caution": "Some of these results are doubtful; see the notes after them.", "structure": {"cell": {"a": 4.944}, "sites": [["Gd", "3c", 0, 0.5, 0.5], ["Al", "1a", 0, 0, 0], ["C", "1b", 0.5, 0.5, 0.5]], "relaxed_in": "r²SCAN", "starting_structure": "a calculated one from the Materials Project"}, "values": {"magnetic_order": "antiferromagnetic", "kind_of_order_is_decided_in_this_method": true, "net_moment_μB_per_formula_unit": 0.0, "site_moments_μB": {"Gd": [7.0, -7.0, 6.95, -6.95], "Al": [0.05, -0.05], "C": [0.13, -0.13]}, "list_of_orders": [{"order": "the ground state's order (spins opposed in 1/3 of the Gd–Gd pairs at 3.49 Å and 1/3 of the bridged Gd–Gd pairs at 4.94 Å)", "energy_meV_per_magnetic_atom": -13.1}, {"order": "parallel spins", "energy_meV_per_magnetic_atom": 0}, {"order": "spins opposed in 2/3 of the Gd–Gd pairs at 3.49 Å and 1/3 of the bridged Gd–Gd pairs at 4.94 Å", "energy_meV_per_magnetic_atom": 2.3}]}, "ground_state": {"method": "r²SCAN", "program": "dft", "energy_above_hull_meV_per_atom": 0}, "notes_on_the_results": {"notes": ["By their coarse meshes of k-points, the list's energies can be several meV off.", "Spins are opposed in 1/3 of the Gd–Gd pairs at 3.50 Å and in 1/3 at 4.94 Å. The spins form (100) layers 2.5 Å apart, two up and two down.", "This is the lowest state found from five collinear starts. The list's distances and energies, per Gd, are from rougher runs with fewer k-points, on the structure relaxed from parallel spins. With the two compared states relaxed and with the full k-points, this state lies 13.9 meV per Gd below parallel spins. The list leaves out further states, from +5.0 up.", "In its magnetic order, a distortion strains the crystal by up to 0.3% and shifts atoms by up to 0.05 Å, which is averaged out in the structure that is given."]}}